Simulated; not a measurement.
{"formula": "Y3Se2", "space_group": "R-3m", "property": "magnetic ground state among collinear orders", "method": {"name": "r²SCAN+rVV10", "program": "dft", "known_error": "On metals with no moment on V to Ni or in an f shell in our tests, it told rightly whether a magnet has a net moment or is an antiferromagnet in 4 of 7, gave moments to 7 of 18 that have no magnetic order, and made weak magnets' moments several times too large. Its competing phases and elements may have used one too. Put on one zero, their energies agreed within 0.13 meV per atom in nine of ten, but about one magnetic run in fifty ended in another state."}, "notes": ["The moments are spins alone, and a site's is that within a sphere whose radius is about 0.4 of its atom's shortest bond.", "A label such as Y1 counts that element's sites, in the structure's order."], "caution": "Some of these results are doubtful; see the notes after them.", "values": {"magnetic_order": "ferromagnetic", "kind_of_order_is_decided_in_this_method": true, "net_moment_μB_per_formula_unit": 1.04, "magnetisation_T": 0.093, "site_moments_μB": {"Y1": -0.04, "Y2": 0.19}, "spin_polarisation_at_fermi_level_percent": -37, "list_of_orders": [{"order": "parallel spins (0.2 μB on only half of the Y)", "energy_meV_per_magnetic_atom": -0.4}, {"order": "parallel spins", "energy_meV_per_magnetic_atom": 0}, {"order": "spins opposed in all of the Y2–Y2 pairs at 7.41 Å", "energy_meV_per_magnetic_atom": 6.0}, {"order": "no moments", "energy_meV_per_magnetic_atom": 20}]}, "structure": {"cell": {"a": 3.922, "c": 29.542}, "sites": [["Y", "3a", 0, 0, 0], ["Y", "6c", 0, 0, 0.214], ["Se", "6c", 0, 0, 0.3918]], "relaxed_in": "r²SCAN+rVV10", "starting_structure": "a calculated one from the Alexandria database"}, "ground_state": {"method": "r²SCAN+rVV10", "program": "dft", "energy_above_hull_meV_per_atom": 0}, "notes_on_the_results": {"notes": ["By their coarse meshes of k-points, the list's energies can be several meV off.", "The polarisation is averaged over about 0.1 eV, and is negative since it favours the minority spin.", "DFT often gives a metal weak moments that the real one lacks, so this one's may not be real.", "This is the lowest state found from ten collinear starts. The list's distances and energies, per magnetic atom, are from rougher runs with fewer k-points, on the structure relaxed from parallel spins. With the two compared states relaxed and with the full k-points, the best other state lies 5.1 meV per magnetic atom higher. The atoms that count as magnetic here are 2/3 of the Y."]}}